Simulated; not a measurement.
{"formula": "Mg3PoO6", "space_group": "R-3", "property": "refractive index and optical absorption", "method": {"name": "r²SCAN by independent particles, moved to HSE06's gap, without excitons, local fields, phonons or spin–orbit coupling", "program": "dft", "known_error": "In our tests on 54 crystals with direct gaps over 1.2 eV, it missed the refractive index measured below the gap by 3% on average, while Abbe numbers were about a quarter too high, and absorption near the edge was often only half the measured."}, "notes": ["If p, d or f levels of Po form a band edge, spin–orbit coupling mixes them, which can brighten a weak or forbidden transition, though not one that parity forbids, and can shrink the spread between polarisations.", "The onsets share the error of HSE06's gap. In our tests on 150 semiconductors to which it gave 1 to 4 eV, HSE06 missed the measured gap by 0.3 eV on average, and was up to about 1 eV too narrow in ionic ones.", "The remaining notes are on the crystal's structure and ground state.", "Rough estimates, from structures that learned potentials relaxed, put some other structures of this formula higher, and DFT didn't calculate them.", "Nearly all the compounds of Po from which the hull is built are copies of like elements' compounds, so a missing competing phase is likelier than usual."], "caution": "The crystal's structure or ground state is in some doubt; see the notes after the results.", "structure": {"cell": {"a": 8.765, "c": 10.578}, "sites": [["Mg", "18f", 0.04, 0.2641, 0.2122], ["Po", "3a", 0, 0, 0], ["Po", "3b", 0, 0, 0.5], ["O", "18f", 0.0244, 0.1888, 0.8769], ["O", "18f", 0.0277, 0.2105, 0.3999]], "relaxed_in": "r²SCAN", "starting_structure": "a guess, made by putting other elements into another crystal's structure, with its cell estimated from like compounds, by learned potentials and a fit to DFT's volumes"}, "values": {"refractive_index_at_long_wavelengths": 1.93, "electronic_permittivity": 3.71, "refractive_index_at_589_nm": 1.99, "refractive_index_at_589_nm_by_polarisation": {"across c": 2.0, "along c": 1.98}, "birefringence_at_long_wavelengths": 0.007, "birefringence_at_589_nm": 0.014, "abbe_number": 17, "onset_of_direct_absorption_at_1_per_μm_eV": 3.48, "onset_above_band_gap_eV": 0.32, "onset_of_direct_absorption_at_10_per_μm_eV": 3.92, "direct_absorption_at_589_nm_per_μm": 0, "efficiency_of_an_ideal_solar_cell_0.5_μm_thick_by_direct_absorption_percent": 1.2}, "ground_state": {"method": "r²SCAN", "program": "dft", "energy_above_hull_meV_per_atom": 32, "magnetic_order": "none"}, "notes_on_the_results": {"notes": ["Every transition is moved up by 0.97 eV, which makes the least direct gap 3.30 eV, as in HSE06. The band gap in HSE06 is 3.17 eV, and without phonons nothing is absorbed between the two.", "The transition across r²SCAN's least direct gap, at Γ, is forbidden or nearly so: its Kane energy 2|p|²/m is under 0.01 eV. The first transition at that point whose mean Kane energy is 1 eV or more lies 0.17 eV higher.", "Some polarisation reaches 1 per μm at 3.47 eV, and at 3.73 eV all of them do, a spread of 0.26 eV. By axis, it is first reached at 3.47 eV across c and 3.73 eV along c.", "Up to 10 eV, the mean ε₂, smoothed by 0.1 eV, has peaks of 4.3 at 4.5 eV, 0.70 at 6.5 eV and 7.0 at 8.8 eV.", "Sunlight (AM1.5G) offers 1.2 mA/cm² above the band gap of 3.17 eV, of which a film 500 nm thick on a mirror, with no reflection at its front, absorbs 0.5 by direct transitions. With only the radiative loss of a perfect absorber with that gap, a film's efficiency would be 1.2%.", "The remaining notes are on the crystal's structure and ground state.", "Spin–orbit coupling narrows the gap in r²SCAN little, if at all. In our tests on such compounds of Pb, Bi or Po, that gap was typically 20 to 30% narrower than HSE06's, which may itself be too wide."]}, "run_times": {"this_property": ["HSE06 single point with band energies (20 atoms, 54 k-points, bands at 2 k-points): 92 s on 16 vCPUs (Intel Xeon).", "r²SCAN single point with independent-particle optics, 2 runs (20 atoms, 81 k-points): 24 s (1 k-point for the optics, 28 empty bands) and 5.3 min (54 empty bands, k·p interpolation between the k-points) on 4 vCPUs (Intel Xeon).", "Together these used 47 vCPU-minutes."]}}